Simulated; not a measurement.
{"material": "IrSn₂ on CdS(10-10)", "family": "metallic compounds on III–V and II–VI semiconductors", "design": {"semiconductor": "CdS", "face": "(10-10)", "contact": "IrSn2"}, "name": "IrSn₂ on CdS(10-10)", "semiconductor": "CdS", "semiconductor_face": "(10-10)", "contact": "IrSn2", "contact_structure": "relaxed from COD 9009019", "contact_space_group": "Fm-3m", "spin": "none, so any magnetic order is left out", "terminating_element": null, "segregated_element": null, "method": "Periodic cells of alternating semiconductor and contact, each with two interfaces and its own orientation of the contact, which takes the strain. The learned potential PET-MAD chose each cell's endings and arrangement. Our DFT code then relaxed all but the semiconductor's middle in r²SCAN (PAW, 480 eV). A barrier joins r²SCAN's Fermi level to the bulk's HSE06 band edges through the electrostatic potential in that middle, with spin–orbit coupling in the valence edge. It and the interface energy are means of the cell's two interfaces. The interface energy is against the bulk semiconductor and the strained contact, whose strain energy is the learned potential's, at the chemical potentials given, which are in the middle of any range that is left free, and against the pure element for any added atoms. That with no reservoir has each cell at the potentials that favour it least, of those that the two crystals allow. A relaxation has settled once its forces are under 0.12 eV/Å and the next step promises under 0.03 eV, or once they are under 0.35 eV/Å and two steps have gained under 0.03 eV.", "check_against_measurements": {"summary": "This method failed its comparison with measurements on such contacts. Against 47 published barriers of cleanly laid contacts on III–V crystals, nearly all pure metals and two on an antimony-covered face, it was 0.30 eV off (root mean square), and 0.19 eV too low on average. The difference between two contacts on one crystal was 0.22 eV off, which is worse than the 0.17 eV of predicting none, though the difference between two semiconductors under one metal did beat that. These compounds, the ordered alloys and interface energies are unchecked. So these values are this method's, and aren't known to be a real contact's.", "properties": {}}, "notes": ["with one cell, the barrier is that of the arrangement found, and another search could give a different one", "every interface is clean and at 0 K; the search lets the outer 3 to 4 Å of each crystal mix, which for a reactive metal can take up most or all of the contact, as that may be only 11 Å thick", "the search is short and can miss the lowest arrangement, and the barriers have no image lowering or band bending", "the k-mesh is shifted to leave out the zone's centre, so states at a band's very edge aren't sampled; a negative barrier means that the Fermi level lies in the band, and its size is rough", "VASP supplied the band edges' small steps from the k-mesh to the true extrema, and the spin–orbit shift", "the comparison with measurements above has no II–VI crystal; in a separate one, electron barriers on ZnS, ZnTe and CdTe were nearly 0.4 eV too low"], "caution": "Some of these results are doubtful; see the notes after them.", "electron_barrier_eV": 0.13, "hole_barrier_eV": 2.03, "hse06_band_gap_eV": 2.16, "interface_energy_J_per_m2": 0.81, "interface_energy_with_no_reservoir_J_per_m2": 1.31, "values_are": "means over the cells", "cells_without_a_result": 0, "barrier_standard_error_eV": 0.14, "barrier_standard_error_is": "from the 0.14 eV by which such a contact's cells usually scatter", "chemical_potentials_against_the_elements_eV": {"Cd": -0.81, "S": -0.81, "Ir": -0.57, "Sn": -0.29}, "cells": [{"contact_face": "(111)", "contact_strains_percent": [7.0, 0.4], "area_angstrom2": 56.5, "formula": "Cd25Ir9S28Sn22", "electron_barrier_eV": 0.13, "hole_barrier_eV": 2.03, "interface_energy_J_per_m2": 0.81, "rough_electron_barriers_at_the_semiconductors_upper_and_lower_faces_from_the_field_in_its_middle_eV": [0.03, 0.23], "k_mesh": [4, 4, 1], "largest_force_eV_per_angstrom": 0.07, "relaxation_settled": true, "thickest_mixed_layer_angstrom": 0.2, "contact_atoms": 31, "contact_atoms_over_3.6_angstrom_from_the_semiconductors": 23, "structure_from_the_learned_potential": {"lattice_angstrom": [[4.17, 6.778, 0.0], [-4.17, 6.778, 0.0], [-0.377, -5.229, 37.159]], "species": ["Ir", "Ir", "Ir", "Sn", "Sn", "Sn", "S", "Sn", "S", "S", "Cd", "S", "Cd", "Cd", "S", "Cd", "S", "Cd", "S", "Cd", "S", "Cd", "S", "Cd", "S", "Cd", "S", "Cd", "S", "Cd", "S", "Cd", "S", "Cd", "S", "Cd", "S", "Cd", "S", "Cd", "S", "Cd", "S", "Cd", "S", "Cd", "S", "Cd", "S", "Cd", "Cd", "S", "S", "S", "S", "Cd", "Cd", "Cd", "S", "S", "Sn", "Sn", "Sn", "Sn", "Sn", "Sn", "Ir", "Ir", "Ir", "Sn", "Sn", "Sn", "Sn", "Sn", "Sn", "Ir", "Ir", "Ir", "Sn", "Sn", "Sn", "Sn", "Sn", "Sn"], "cartesian_positions_angstrom": [[0.567, 2.482, -14.306], [0.556, 11.515, -14.057], [0.453, 7.028, -14.053], [-0.977, 9.258, -13.576], [-0.847, 4.648, -13.521], [3.416, 7.108, -13.234], [0.025, 10.797, -11.687], [0.173, 6.992, -11.439], [-0.134, 4.489, -10.979], [-1.942, 7.641, -10.306], [2.11, 3.411, -10.242], [2.227, 7.564, -10.186], [1.907, 10.089, -10.088], [-2.045, 6.793, -7.9], [2.082, 4.204, -7.836], [2.113, 6.754, -7.752], [-2.144, 4.234, -7.761], [-0.021, 3.391, -6.615], [0.052, 0.835, -6.644], [-0.042, 10.134, -6.578], [0.009, 7.589, -6.624], [0.0, 0.003, -4.214], [0.0, 11.004, -4.214], [0.0, 6.781, -4.214], [0.0, 4.226, -4.214], [2.085, 3.392, -3.01], [-2.085, 7.615, -3.01], [-2.085, 3.392, -3.01], [2.085, 7.615, -3.01], [-2.085, 6.781, -0.602], [-2.085, 4.226, -0.602], [2.085, 6.781, -0.602], [2.085, 4.226, -0.602], [0.0, 10.169, 0.602], [0.0, 7.615, 0.602], [0.0, 3.392, 0.602], [0.0, 0.837, 0.602], [0.0, 6.781, 3.01], [0.0, 4.226, 3.01], [0.0, 0.003, 3.01], [0.0, 11.004, 3.01], [-2.085, 3.392, 4.214], [2.085, 7.615, 4.214], [2.085, 3.392, 4.214], [-2.085, 7.615, 4.214], [2.087, 6.791, 6.613], [2.087, 4.231, 6.625], [-2.082, 6.794, 6.61], [-2.08, 4.241, 6.596], [0.019, 10.132, 7.73], [-0.01, 3.394, 7.774], [0.008, 0.845, 7.84], [-0.002, 7.592, 7.871], [0.05, 11.037, 10.114], [-0.124, 4.188, 10.19], [-0.044, 0.113, 10.249], [0.042, 6.788, 10.274], [2.068, 3.918, 11.394], [2.077, 7.782, 11.508], [-2.099, 6.753, 11.731], [-2.238, 3.95, 11.952], [-2.005, 8.769, 13.348], [2.16, 5.938, 13.365], [-0.18, 6.225, 14.954], [-0.186, 1.844, 14.946], [0.228, 10.814, 15.0], [-1.223, 8.537, 15.86], [2.951, 6.312, 15.867], [-1.37, 4.037, 15.987], [1.458, 4.03, 16.669], [1.389, 8.486, 16.728], [-2.776, 6.366, 16.757], [-1.275, 8.568, 18.59], [2.882, 6.302, 18.577], [-1.239, 4.048, 18.632], [1.489, 4.048, 19.428], [1.51, 8.563, 19.43], [-2.627, 6.311, 19.481], [0.116, 6.293, 20.356], [0.108, 10.844, 20.195], [0.076, 1.768, 20.325], [1.565, 3.952, 22.126], [1.477, 8.494, 22.103], [-2.586, 6.419, 22.174]]}, "structure_relaxed_in_r2scan": {"lattice_angstrom": [[4.17, 6.778, 0.0], [-4.17, 6.778, 0.0], [-0.434, -5.228, 37.202]], "species": ["Ir", "Ir", "Ir", "Sn", "Sn", "Sn", "S", "Sn", "S", "S", "Cd", "S", "Cd", "Cd", "S", "Cd", "S", "Cd", "S", "Cd", "S", "Cd", "S", "Cd", "S", "Cd", "S", "Cd", "S", "Cd", "S", "Cd", "S", "Cd", "S", "Cd", "S", "Cd", "S", "Cd", "S", "Cd", "S", "Cd", "S", "Cd", "S", "Cd", "S", "Cd", "Cd", "S", "S", "S", "S", "Cd", "Cd", "Cd", "S", "S", "Sn", "Sn", "Sn", "Sn", "Sn", "Sn", "Ir", "Ir", "Ir", "Sn", "Sn", "Sn", "Sn", "Sn", "Sn", "Ir", "Ir", "Ir", "Sn", "Sn", "Sn", "Sn", "Sn", "Sn"], "cartesian_positions_angstrom": [[0.617, 2.509, -14.331], [0.658, 11.518, -14.087], [0.407, 7.033, -14.096], [-0.907, 9.311, -13.636], [-0.807, 4.653, -13.579], [3.7, 7.117, -13.055], [0.004, 10.81, -11.69], [0.194, 7.016, -11.484], [-0.15, 4.487, -11.029], [-1.959, 7.608, -10.333], [2.07, 3.376, -10.297], [2.148, 7.609, -10.101], [1.881, 10.131, -10.097], [-2.069, 6.809, -7.92], [2.066, 4.184, -7.858], [2.064, 6.73, -7.729], [-2.15, 4.257, -7.747], [-0.03, 3.377, -6.627], [0.022, 0.826, -6.636], [-0.053, 10.144, -6.595], [-0.029, 7.602, -6.6], [0.0, 0.003, -4.214], [0.0, 11.004, -4.214], [0.0, 6.781, -4.214], [0.0, 4.226, -4.214], [2.085, 3.392, -3.01], [-2.085, 7.615, -3.01], [-2.085, 3.392, -3.01], [2.085, 7.615, -3.01], [-2.085, 6.781, -0.602], [-2.085, 4.226, -0.602], [2.085, 6.781, -0.602], [2.085, 4.226, -0.602], [0.0, 10.169, 0.602], [0.0, 7.615, 0.602], [0.0, 3.392, 0.602], [0.0, 0.837, 0.602], [0.0, 6.781, 3.01], [0.0, 4.226, 3.01], [0.0, 0.003, 3.01], [0.0, 11.004, 3.01], [-2.085, 3.392, 4.214], [2.085, 7.615, 4.214], [2.085, 3.392, 4.214], [-2.085, 7.615, 4.214], [2.082, 6.783, 6.62], [2.101, 4.233, 6.615], [-2.093, 6.783, 6.614], [-2.071, 4.24, 6.587], [0.029, 10.132, 7.746], [-0.002, 3.392, 7.772], [0.001, 0.852, 7.816], [-0.014, 7.6, 7.836], [0.175, 11.047, 10.103], [0.029, 4.236, 10.162], [-0.041, 0.108, 10.238], [0.024, 6.845, 10.264], [2.232, 3.921, 11.464], [2.072, 7.824, 11.437], [-2.11, 6.788, 11.707], [-2.01, 3.932, 11.847], [-2.003, 8.756, 13.389], [2.158, 6.005, 13.379], [-0.22, 6.206, 14.965], [-0.238, 1.883, 14.938], [0.131, 10.821, 15.216], [-1.254, 8.529, 15.915], [2.928, 6.36, 15.894], [-1.467, 4.049, 16.028], [1.4, 4.036, 16.727], [1.354, 8.464, 16.779], [-2.815, 6.42, 16.813], [-1.262, 8.564, 18.64], [2.863, 6.269, 18.61], [-1.265, 4.039, 18.66], [1.47, 4.022, 19.471], [1.491, 8.519, 19.457], [-2.65, 6.31, 19.518], [0.088, 6.244, 20.394], [0.092, 10.842, 20.239], [0.031, 1.755, 20.336], [1.596, 3.863, 22.167], [1.468, 8.502, 22.108], [-2.58, 6.501, 22.226]]}}], "notes_on_the_results": {"notes": ["in cell 1 the two interfaces together are rich in the semiconductor's anions, as the search could choose among a face's endings and add atoms; a real contact with fewer to draw on could have another barrier", "at electron barriers under 0.18 eV the Fermi level is inside r²SCAN's own conduction band, whose electrons may hold the barrier up", "the search could add or remove atoms at the chemical potentials given, as if from a reservoir, and the interface energy includes what that gained; had the two crystals been their only source, with pure elements left over, the same cells would give 1.31 J/m², or less if those elements reacted in turn", "the calculated gap is 0.2 to 0.4 eV narrower than the measured one"]}, "run_times": ["structure search with the learned potential PET-MAD, 2 runs (84 to 140 atoms): 366 to 468 s each on 16 vCPUs (Intel Xeon).", "r²SCAN relaxation in our DFT code (84 atoms): 93 s on 16 vCPUs (AMD EPYC).", "r²SCAN single point in our DFT code (84 atoms): 217 s on 16 vCPUs (AMD EPYC)."]}